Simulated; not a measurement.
{"formula": "SnIr2S5", "space_group": "P2/m", "property": "Mössbauer parameters", "of": {"nucleus": "193Ir"}, "method": {"name": "r²SCAN+rVV10", "program": "dft", "known_error": "These runs use's own PAW data, which differ from the ground state's."}, "notes": ["Spin–orbit coupling is left out, which can move the gradients at and beside Sn and Ir. In our tests it moved some heavy elements' by next to nothing, and Bi's in Bi₂Se₃ by over half.", "Where the asymmetry is near 1, the signs and Vzz's axis say little.", "The remaining notes are on the crystal's structure and ground state.", "The gap in r²SCAN+rVV10 is typically 20 to 30% too narrow, by our tests."], "structure": {"cell": {"a": 7.27, "b": 3.59, "c": 12.171, "beta": 102.78}, "sites": [["Sn", "2m", 0.1696, 0, 0.3439], ["Ir", "2m", 0.2499, 0, 0.1441], ["Ir", "2n", 0.2559, 0.5, 0.8526], ["S", "2m", 0.1842, 0, 0.7189], ["S", "2m", 0.3424, 0, 0.9737], ["S", "2n", 0.0427, 0.5, 0.0992], ["S", "2n", 0.245, 0.5, 0.4757], ["S", "2n", 0.4618, 0.5, 0.2154]], "relaxed_in": "r²SCAN+rVV10", "starting_structure": "a guess, made by putting other elements into another crystal's structure, and relaxing or resizing it with learned potentials"}, "values": {"sites": {"Ir1": {"isomer_shift_mm_per_s": -0.39, "quadrupole_splitting_mm_per_s": 1.52, "Vzz_1e21_V_per_m2": 9.88, "asymmetry": 0.01, "Vzz_axis": "at 82° to its shortest bond (to S)"}, "Ir2": {"isomer_shift_mm_per_s": -0.47, "quadrupole_splitting_mm_per_s": -1.47, "Vzz_1e21_V_per_m2": -8.35, "asymmetry": 0.96, "Vzz_axis": "along b"}}, "mean_isomer_shift_mm_per_s": -0.43}, "ground_state": {"method": "r²SCAN+rVV10", "program": "dft", "energy_above_hull_meV_per_atom": 0, "magnetic_order": "none"}, "notes_on_the_results": {"notes": ["The parameters are for atoms at rest. Velocities are for the γ ray of 73 keV. The splitting has the sign of eQVzz, for the ground level's tabulated quadrupole moment Q of +751 mb (Stone, IAEA, INDC(NDS)-0833, 2021). A site's number counts its element's sites in the structure's order.", "By Löwdin's projections in the DFT code, Ir1's d orbitals hold 7.91 electrons, and dxy + dx²−y² − (dxz + dyz)/2 − dz² is +0.02, with z along the axis of Vzz; Ir2's d orbitals hold 7.83 electrons, and dxy + dx²−y² − (dxz + dyz)/2 − dz² is +0.04, with z along the axis of Vzz. These counts move charge from anions to cations, so they compare only between sites with like neighbours, and to about 0.03 electron. A positive imbalance makes Vzz more positive, but uneven p orbitals, which aren't counted, often outweigh it.", "The isomer shift is against Ir metal, from the density at the nucleus by a straight line that is fitted to the measured shifts of 7 sites. So few sites make the known error itself unsure, and five of them are complex ions, which we calculated in salts of our own choice."]}, "run_times": {"this_property": ["r²SCAN+rVV10 single point with electric field gradients (16 atoms, 120 k-points): 44 s on 4 vCPUs (Intel Xeon).", "r²SCAN+rVV10 single point (16 atoms, 120 k-points): 12 s on 16 vCPUs (AMD EPYC).", "Together these used 6.1 vCPU-minutes."]}}